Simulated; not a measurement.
{"title": "Diffusion of Mg through AuAl₂, by Al vacancies", "series": ["Guests in AuAl₂, on the Al site", "Mg in intermetallic compounds, on a host atom's site"], "method": "Plane-wave PAW DFT in our DFT code, in a neutral periodic cell of the ideal crystal, of fixed size, at 0 K, with no zero-point energy or spin–orbit coupling. The learned potential PET-MAD-S 1.6 proposed starting structures, and gives none of the values. r²SCAN relaxed them with quicker settings: a 2×2×2 k-mesh, a smearing of 0.2 eV, coarser grids, larger cores for a host's late metals, and plane waves that fade out around 390 eV. r²SCAN's energies are single points at those structures, on a 6×6×6 mesh (interpolated from a coarser one) with that cutoff at 450 eV and a search for lower electronic and magnetic states, and are extrapolated from a smearing of 0.1 eV to none. PBEsol, RPBE and optB86b-vdW gave single points on the coarse mesh, with spin only where r²SCAN has moments and with those structures stretched to each one's own lattice, and take r²SCAN's correction for the mesh.", "search": "The potential found 8 forms and tried 37 paths between them. r²SCAN then made 10 relaxations, screened the saddles that could matter by single points, and made 9 climbing-image elastic bands, from bent starts. No saddle's vibrations were calculated. The search allows one vacancy, within 5.5 Å of the guest, and at most one host atom on a wrong site, so it leaves out clusters of vacancies. This is diffusion through the perfect lattice, while in a real film grain boundaries are often much faster.", "definitions": "The migration barrier is the highest saddle of the lowest path found on which the guest can travel without end, over the defect's lowest form. The pair has to travel as a whole, so the vacancy must also get round the guest, or leave it and come back. A binding energy is positive where the two attract. The activation energies are the highest saddle over the lone guest on its site, with and without the cost of making the vacancy, and hold at low temperature while few guests are paired. But where a vacancy costs less than the binding energy, most guests on these sites are paired in equilibrium, so the one with equilibrium vacancies counts from the pair, and equals the migration barrier. Clusters aren't allowed for. A guest that prefers another sort of site has to pay that difference too. A removed host atom goes to a reservoir at either of two limits. Each is where the host meets that pure element (face-centred cubic Au; face-centred cubic Al) or, if that comes first, where the other element's vacancies cost nothing. Each method has its own limits, which are named as in r²SCAN. These are outer bounds, which ignore antisites, the host's other compounds and any that the guest would form. A relaxation volume is by how much the defect would swell a free crystal, and directions are on the conventional cell's three axes.", "known_errors": "Against measurements, the main method's activation energies with equilibrium vacancies, taken at a pure element's chemical potential or midway between the two and not at these records' narrower limits, were 51% off on average (2.25 eV, and at worst 101% too high, for Mo in MoSi₂) for 10 cases in TiC, ZrC, NbC, NiAl, MoSi₂, TiSi₂, CoSi₂ and TiN, and 9 were too high. That misses our mark for the values. The other functionals erred alike. The cell's size and the search's limits explain a part. The rest, which wasn't tested, is probably that real samples are off stoichiometry, and diffuse by clusters of defects or along boundaries. So diffusion in a real film may be many decades faster. The barrier wasn't checked apart from the other terms. In tests, a final mesh 1.6 times as dense moved 9 barriers by 0.01 eV on average (0.4% of their size, and 0.03 eV at most), and 21 vacancies' formation energies by 0.03 eV on average (1.4% of their size, and 0.13 eV at most). Cells of twice the size moved 14 barriers by 0.09 eV on average (3.0% of their size, and 0.39 eV at most), and 12 vacancies' formation energies by 0.07 eV on average (2.3% of their size, and 0.29 eV at most). VASP in our DFT code's place moved 7 barriers by 0.01 eV on average (0.3% of their size, and 0.02 eV at most), and 4 vacancies' formation energies by 0.01 eV on average (0.3% of their size, and 0.02 eV at most). The search can miss a lower path or form. Of 53 routes that a test searched again, twice as hard and with other potentials, 4 ended with a saddle or a resting form over 0.1 eV lower, and 2 with one that much higher, by up to 23% of the barrier. Binding energies are less sure in proportion. The denser mesh moved 7 of them by 0.03 eV on average (9% of their size, and 0.06 eV at most), and the larger cells moved 10 by 0.04 eV (10%, and 0.14 eV at most).", "host": {"name": "AuAl₂", "structure": "fluorite", "space_group": "Fm-3m (225)", "r²SCAN lattice constants, Å": [6.012, 6.012, 6.012], "r²SCAN bulk modulus, GPa": 118, "supercell": "96 sites, at least 12.02 Å from their images", "formation energy, eV per atom": {"r²SCAN": -0.48, "PBEsol": -0.45, "RPBE": -0.42, "optB86b-vdW": -0.44}, "r²SCAN mean Bader charges, e": {"Au": -3.81, "Al": 1.9}, "r²SCAN chemical potentials, in eV from the pure elements'": {"Au-rich": {"Au": 0.0, "Al": -0.73}, "Al-rich": {"Au": -1.45, "Al": 0.0}}}, "values": {"migration barrier, eV": {"r²SCAN": 1.17, "PBEsol": 1.04, "RPBE": 0.95, "optB86b-vdW": 0.98}, "vacancy's formation energy, eV": {"against pure Al": {"r²SCAN": 1.9, "PBEsol": 1.92, "RPBE": 1.49, "optB86b-vdW": 1.74}, "Au-rich": {"r²SCAN": 1.18, "PBEsol": 1.24, "RPBE": 0.86, "optB86b-vdW": 1.08}, "Al-rich": {"r²SCAN": 1.9, "PBEsol": 1.92, "RPBE": 1.49, "optB86b-vdW": 1.74}}, "activation energy with equilibrium vacancies, eV": {"Au-rich": {"r²SCAN": 2.24, "PBEsol": 2.19, "RPBE": 1.74, "optB86b-vdW": 1.98}, "Al-rich": {"r²SCAN": 2.96, "PBEsol": 2.87, "RPBE": 2.37, "optB86b-vdW": 2.64}}, "binding energy of the lowest pair, eV": {"r²SCAN": 0.11, "PBEsol": 0.09, "RPBE": 0.07, "optB86b-vdW": 0.08}, "activation energy at a fixed concentration of vacancies, eV": {"r²SCAN": 1.06, "PBEsol": 0.95, "RPBE": 0.88, "optB86b-vdW": 0.9}, "r²SCAN binding energy of a pair 5.21 Å apart, eV": 0.11, "the path's highest hop that moves the guest": {"in which": "the guest moves 2.78 Å", "its top over the lowest pair, eV": {"r²SCAN": 0.72, "PBEsol": 0.63, "RPBE": 0.61, "optB86b-vdW": 0.64}}, "directions": "That barrier is for travel in all three dimensions.", "agreement": "r²SCAN, PBEsol, RPBE and optB86b-vdW put the migration barrier from 0.95 to 1.17 eV, a spread of 19% of r²SCAN's value."}, "rates": {"about": "Each is log₁₀ of a rate in s⁻¹, as ν exp(−E/kT) with that functional's energy. ν is 4.8 THz, the frequency in a sine-shaped well of the limiting hop's r²SCAN height, length and mass. That leaves out the entropy and the number of equivalent hops, which can add two or more decades, and an error of 0.1 eV is 0.75 decades at 400 °C.", "one pair's passages over the highest saddle": {"100 °C": {"r²SCAN": -3.1, "PBEsol": -1.3, "RPBE": -0.2, "optB86b-vdW": -0.5}, "400 °C": {"r²SCAN": 3.9, "PBEsol": 4.9, "RPBE": 5.5, "optB86b-vdW": 5.4}, "800 °C": {"r²SCAN": 7.2, "PBEsol": 7.8, "RPBE": 8.2, "optB86b-vdW": 8.1}}}, "the lowest form, in r²SCAN": {"form": "The guest is on a site of Al, 0.04 Å from its centre. Empty site: Al (5.2 Å from the guest).", "guest's nearest atoms' distances, Å": {"Au": [2.67, 2.67, 2.67, 2.67], "Al": [3.02, 3.02, 3.02, 3.03, 3.03, 3.03]}, "guest's Bader charge, e": 1.59, "guest's Bader volume, Å³": 6.0, "guest's moment, μB": 0.0, "relaxation volume, Å³": 1.0, "atoms around the guest (x y z from it, Å)": "Au -1.52 -1.55 1.55; Au 1.55 -1.55 -1.52; Au 1.55 1.52 1.55; Au -1.54 1.54 -1.54; Al 0.01 -0.01 -3.02; Al 0.01 3.02 0.01; Al -3.02 -0.01 0.01; Al 3.03 -0.03 0.02; Al 0.02 -3.03 0.02; Al 0.02 -0.03 3.03"}, "the highest saddle, in r²SCAN": {"on a hop in which": "an atom of Al moves 3.01 Å", "that atom's nearest atoms' distances, Å": {"Au": [2.44, 2.44], "Al": [2.97, 2.98, 2.99, 3.03]}, "guest's nearest atoms' distances, Å": {"Au": [2.67, 2.69, 2.71, 2.72], "Al": [3.02, 3.04, 3.04, 3.06, 3.11]}, "guest's Bader charge, e": 1.58, "guest's Bader volume, Å³": 6.5, "guest's moment, μB": 0.0, "relaxation volume, Å³": 6.2, "atoms around the guest (x y z from it, Å)": "Au -1.61 -1.27 1.71; Au 1.62 -1.39 -1.63; Au -1.52 1.64 -1.54; Au 1.55 1.64 1.52; Al 3.02 0.13 -0.02; Al -3.03 0.12 0.02; Al 0.01 0.13 -3.04; Al 0.03 0.19 3.05; Al 0.01 3.10 -0.01"}, "path": {"about": "Energies here are r²SCAN's with the quicker settings, over form A, which is the lowest with the final ones. These hops can be repeated without end, and each round advances the guest by 2.13 Å along [1 1 0] on average.", "forms": {"A": {"energy, eV": 0.0, "form": "The guest is on a site of Al, 0.04 Å from its centre. Empty site: Al (5.2 Å from the guest)."}, "B": {"energy, eV": 0.06, "form": "The guest is on a site of Al, 0.11 Å from its centre. Empty site: Al (2.9 Å from the guest)."}, "C": {"energy, eV": 0.11, "form": "The guest is on a site of Al, 0.02 Å from its centre. Empty site: Al (4.2 Å from the guest)."}}, "hops": [{"from": "B", "to": "C", "in which": "an atom of Al moves 3.01 Å", "top, eV": 1.2}, {"from": "C", "to": "B", "in which": "an atom of Al moves 3.01 Å", "top, eV": 1.2}, {"from": "B", "to": "B", "in which": "the guest moves 2.78 Å", "top, eV": 0.73}]}, "run_times": ["r²SCAN relaxation of the perfect supercell, in our DFT code (96 atoms): 43 s on 16 vCPUs (AMD EPYC).", "r²SCAN single points at the full cutoff, on the fine mesh with a search for lower electronic states, and on the coarse mesh, in our DFT code, 8 runs (95 to 96 atoms): 25 to 33 s each on one H100.", "single points in PBEsol, RPBE, optB86b-vdW, in our DFT code, 4 runs (95 to 96 atoms): 11 to 29 s each on one H100.", "relaxations of a reference crystal or molecule in each functional, in our DFT code, 8 runs (1 to 3 atoms): 5 to 15 s each on 8 vCPUs (AMD EPYC, Intel Xeon).", "a search for forms and paths with the learned potential PET-MAD-S 1.6, which only proposes structures (95 atoms): 302 s on 8 vCPUs (Intel Xeon).", "a stretch of the search for the lowest path, which is many r²SCAN relaxations and elastic bands, in our DFT code (95 atoms): 118 s on one H100.", "a search for single sites' forms with the learned potential PET-MAD-S 1.6, which only proposes structures, 2 runs (95 to 96 atoms): 57 to 202 s each on 4 vCPUs (AMD EPYC, Intel Xeon).", "r²SCAN relaxations of one site, in our DFT code, 2 runs (95 to 96 atoms): 49 to 123 s each on 8 vCPUs (AMD EPYC, AMD EPYC 9755)."]}